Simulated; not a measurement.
{"formula": "Na8As2Se", "space_group": "C2/m", "property": "lattice thermal conductivity", "of": {"temperature_K": 600}, "method": {"name": "the phonons' Boltzmann equation with three-phonon, four-phonon and isotope scattering, and wave-like tunnelling between branches, on forces from r²SCAN+rVV10", "program": "The DFT code, phono3py 4.13 and FourPhonon 1.3, with our own scripts for the force constants", "known_error": "In our tests near 300 K, some in PBEsol, crystals that were too anharmonic for this method or had imaginary modes came out at 0.3 to 4 times the measured value."}, "notes": ["The crystal is taken as perfectly ordered, and any mixing of its elements on one kind of site, as in a solid solution, would usually lower the conductivity, and greatly if their masses differ widely.", "An element's sites are numbered in the order in which the structure lists them.", "Wavevectors q are in the reciprocal axes of the conventional cell."], "caution": "Some of these results are doubtful; see the notes after them.", "values": {"conductivity_W_per_m_K": null}, "structure": {"cell": {"a": 17.095, "b": 4.902, "c": 6.898, "beta": 113.21}, "sites": [["Na", "4i", 0.1038, 0, 0.4379], ["Na", "4i", 0.1668, 0, 0.9439], ["Na", "4i", 0.2892, 0, 0.7003], ["Na", "4i", 0.4847, 0, 0.2357], ["As", "4i", 0.3317, 0, 0.3266], ["Se", "2a", 0, 0, 0]], "relaxed_in": "r²SCAN+rVV10", "starting_structure": "a calculated one from the Alexandria database"}, "ground_state": {"method": "r²SCAN+rVV10", "program": "dft", "energy_above_hull_meV_per_atom": 27, "magnetic_order": "none"}, "notes_on_the_results": {"notes": ["The conductivity isn't settled, since in displacements as large as thermal motion's at 600 K the cubic forces are 35.0% of the harmonic ones, and we trust force constants of the lattice at rest only up to 30%. The fitted force constants give no imaginary phonon.", "Its phonons' widths are on average 26.4% of their frequencies, counting none as over 100%, where we trust this perturbation theory only up to 8%. The solution itself came to 0.47 W/(m K), as a mean over directions. That and the figures below may be far off, and count as no values. In our tests, crystals that were too anharmonic mostly came out at 0.4 to 0.9 times their measured conductivities, but CuI at 4 times. The force constants were fitted to the forces in 128 randomly displaced supercells, with Born charges found by perturbation theory with r²SCAN.", "By direction, the solution came to 0.44 W/(m K) along a, 0.47 along b and 0.47 along c, and its principal values are 0.44, 0.47 and 0.49. The lowest lies 10° from a.", "The heat capacity is 1.70 MJ/(m³ K). In displacements as large as classical thermal motion's, the cubic forces are 35% of the harmonic ones. The strongest bonds set that figure, which says little of a loosely held atom. Over all the modes, most of which carry little heat, the phonons' widths are on average 26.4% of their frequencies. Four-phonon collisions make 28% of the scattering of those that carry the heat.", "Half of the heat is carried by phonons below 45 cm⁻¹, and nine tenths below 149, in a spectrum that reaches 243. Half is carried by free paths of over 1.1 nm, in modes that hold 1.0% of the heat capacity. Half is carried by phonons that are faster than 2.0 km/s, and half by those that live longer than 0.50 ps. These medians follow whichever modes still carry the heat, so more scattering can raise them.", "By frequency, in steps of 20 cm⁻¹ from zero, the shares of the heat are 23, 23, 15, 12, 8, 5, 4, 3 and 4%, with 5% above 180. By branch, counted from the lowest at each wavevector, the first 6 carry 20, 21, 6, 15, 6 and 4%, and the other 27 together 29%.", "These are the 8 modes with the largest shares of the heat on this mesh of 702 wavevectors, each with its number of equivalent wavevectors, its frequency, speed and lifetime, and their joint share: branch 4 at q = (0, 1/13, 0), ×2, 25 cm⁻¹, 4.6 km/s, 5.6 ps, 5.5%; branch 1 at q = (0, 1/13, 0), ×2, 12 cm⁻¹, 2.3 km/s, 19 ps, 4.5%; branch 2 at q = (0, 0, 1/9), ×2, 17 cm⁻¹, 3.0 km/s, 7.8 ps, 3.6%; branch 1 at q = (0, 0, 1/9), ×2, 13 cm⁻¹, 2.8 km/s, 7.7 ps, 3.2%; branch 1 at q = (1/3, 0, 0), ×2, 16 cm⁻¹, 2.3 km/s, 9.1 ps, 3.0%; branch 2 at q = (1/3, 0, −1/9), ×2, 18 cm⁻¹, 2.6 km/s, 7.1 ps, 2.9%; branch 4 at q = (0, 1/13, 1/9), ×4, 36 cm⁻¹, 4.5 km/s, 1.3 ps, 2.3%; branch 2 at q = (1/3, 0, 0), ×2, 19 cm⁻¹, 2.8 km/s, 4.1 ps, 2.0%. The modes nearest Γ also stand for the longer waves that the mesh misses, so their shares, and those of the lowest frequencies, depend on the mesh. The four-phonon rates are sampled at random, so the lifetime and share of a mode that is scattered mostly that way can be far off.", "It would be 22% higher without four-phonon scattering, the same with one isotope of each element, and the same by relaxation times, which treat every collision as resisting the flow. Tunnelling between modes gives 68% of it, or 0.32 W/(m K), which is left out of the shares of the heat above. Our own correction for the longest sound waves, which phono3py's mesh samples poorly, gives 4% of the conductivity. In grains of 100 nm, whose walls scatter every phonon, it is 0.46 W/(m K), or 98% as much. That includes 0.32 W/(m K) of tunnelling, which was calculated again with the walls' scattering added to the modes' widths. Of the heat in those grains, tunnelling aside, half is carried below 48 cm⁻¹ and nine tenths below 154, and the lowest three branches carry 44%. With tunnelling, the conductivity within such a grain is 0.43 W/(m K) along a, 0.46 along b and 0.46 along c. Tunnelling isn't calculated again for the mean values without four-phonon scattering and with one isotope of each element, but is held at 0.32 W/(m K).", "By the fitted force constants, the lowest optical mode at Γ is 17 cm⁻¹, with 83% of its kinetic energy on Na (51% on Na1 and 18% on Na3) and 10% on Se; and the lowest mode of the waves that double the cell, at q = (1/2, 1/2, 1/2), is 24 cm⁻¹, with 91% of its kinetic energy on Na (58% on Na1 and 26% on Na3). Under 40 cm⁻¹ the fit can be off by tens of cm⁻¹, and can hide a weak instability. A mode can be low because its atoms are heavy, so these shares needn't show which atom is held most loosely.", "At 600 K its phonons are strongly damped. Heat then also shifts their frequencies, which is left out, and can change the value by a third or more.", "In its harmonic spectrum, by frozen waves, a mode at Γ or on the zone's boundary is too soft, beside the calculation's noise, to be sure of its frequency or that it's real.", "The remaining notes are on the crystal's structure and ground state.", "At its size, the gap in r²SCAN+rVV10 is typically 20 to 40% too narrow, by our tests, and can be under half the real one."]}, "run_times": {"this_property": ["Drawing of randomly displaced supercells: 2 s on 4 vCPUs (AMD EPYC).", "r²SCAN+rVV10 single point, 132 runs: from 5 s (33 atoms, 2×2×2 k-mesh) to 42 s (55 atoms, 8 k-points) on 16 vCPUs, summing to 32 min.", "r²SCAN DFPT permittivity and Born charges with their ground state (11 atoms, 160 k-points, further k-points of its own for the field's response): 2.0 min on 16 vCPUs (Intel Xeon).", "phono3py and FourPhonon, phonon Boltzmann transport with three-phonon scattering and randomly sampled four-phonon processes, after a fit of force constants to given forces (11 atoms, 702 three-phonon q-points): 5.1 min on 16 vCPUs (AMD EPYC).", "Together these used 10 vCPU-hours."]}}